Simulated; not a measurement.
{"stack_from_the_bottom_up": "N-terminated TiN(111) | MoSi2(110)", "subject": "The electrical resistance and the adhesion of a clean, sharp join of two conductors, as at the floor of a via in a chip's wiring.", "series": ["Sharp joins of MoSi2 and TiN (what changes is their faces or their orientation, and with those the strains of the match)", "Sharp joins with N-terminated TiN(111) (what changes is the other conductor, and with it the match of the lattices)", "Sharp joins with MoSi2(110) (what changes is the other conductor, and with it the match of the lattices)"], "method": {"structure": "Plane-wave PAW r²SCAN in our DFT code, at 0 K, with a smooth cutoff centred on 510 eV and no spin–orbit coupling. The slab has 108 atoms and 54 Å², with vacuum beyond it and a dipole correction. Its crystals share one plane lattice, at which each bulk was relaxed along the normal. Each lead's outer planes keep that bulk's spacing, and the upper ones move as one block. The rest was relaxed with 16 k-points in the plane and 0.2 eV of Gaussian smearing, without spin.", "search": "The learned potentials PET-MAD-XS and PET-MAD proposed forms, in 360 relaxations and short anneals. Those varied each crystal's translation and twin, and the number of each lead's atoms at its face (by whole formula units), which come from or go to its bulk. 2 of 2 independent searches ended within 0.01 J/m² of PET-MAD's lowest. r²SCAN relaxed 1 form, and the lowest that kept both leads' crystals whole is given. The faces, their terminations and orientation, and the repeat were chosen, and not searched. The interfaces were kept sharp, so mixing and reaction weren't tried.", "resistance": "Landauer transmission at zero bias between two semi-infinite perfect crystals, from plane-wave PAW DFT in our DFT code, in r²SCAN, PBEsol and LAK (the meta-GGA of Lebeda, Aschebrock and Kümmel), all on one structure. The junction's potential comes from a slab of 209 atoms, with about 15 Å or more of each crystal, k-points that span 38 Å or more, a Gaussian smearing of 0.1 eV and no search for lower electronic states. Each crystal's potential comes from a bulk run of its own. The plane waves fade out smoothly around 510 eV in r²SCAN, 480 eV in PBEsol and 570 eV in LAK. The conductance per area, G, is averaged over the electrons' energies at 300 K, with the atoms at rest, and is summed over 100 inequivalent k-points in r²SCAN, on a fixed mesh of 14×14. With G₁ and G₂ the perfect crystals' ballistic conductances, the specific resistance is 1/G − (1/G₁ + 1/G₂)/2, a formula that takes the arriving electrons' directions to be randomised. 1 fΩ m² is 10⁻¹⁵ Ω m².", "adhesion": "The work of adhesion parts two materials. A bare lead is left with a perfect, pure face, for which any atoms come from or go to its bulk. Each half keeps the stack's plane lattice, and was shaken and relaxed by r²SCAN, with no search for reconstructions. The energies are single points with 36 k-points and 0.15 eV of smearing, extrapolated to none, each with a search for lower electronic states, which tries other magnetic orders in r²SCAN only. PBEsol and RPBE use r²SCAN's structures, scaled evenly to their own mean volume of the two leads."}, "checks_and_errors": {"resistance": "This method missed its lab check. On sharp joins of 27 pairs of elemental metals, the main method differed from the resistances measured in cold, mostly sputtered multilayers by a factor of 1.8 on average, with 16 too high, and several off by over threefold. A magnet counted by a quarter of the sum of its two spins' resistances. Without the 4 pairs that mix most in those samples the mean factor was 1.6. Where two pairs' measurements differ by over 75%, it ordered them rightly 83% of the time. Through a layer of h-BN it was many orders of magnitude under the one measurement, whose transferred sheet may not have been in clean contact. We found no usable measurement for a conducting liner, a residue or a compound's join. As a second code, SIESTA with TBtrans repeated 88 of our smaller junctions in PBEsol, on the same structures and by the same formula. Of those, 53 had a liner or residue, and 81 were drawn at random. It gave no result on 2 more. It hadn't finished 2 more. Our DFT code's whole resistance differed from SIESTA's by a median 1.9%, and by at most 17%.", "adhesion": "Works of adhesion missed our lab check, on 12 similar pairs, nearly all with Cu. Clean cells at 0 K differed from the measurements, most of which were made hot, by 99% of their size on average (10 too high).", "our_tests_of_these_stacks": "In 12 stacks, longer leads with refined k-points moved the resistance by under 4%, but by 9% through graphene. In eight, denser k-points moved the work by under 1%. Relaxing 4 Å more of each lead moved the work by up to 3%, and the resistance by up to 4% in six joins and by 5, 9 and 21% through three crystalline films. In 12 joins drawn at random, a search of twice the effort from another seed found a form over 0.01 J/m² lower once, by 0.02 J/m². Another orientation can change both values far more. ", "limits": "A real join is often rough, mixed or contaminated. A small repeat has no widely spaced misfit dislocations, and fixes the crystals' orientation and strain."}, "layers_in_r²SCAN": {"lower TiN": {"crystal": "rock salt", "surface_cells": 7, "principal_strains_in_the_plane_percent": [-0.5, -0.6], "strain_along_the_normal_percent": 0.4}, "upper MoSi2": {"crystal": "C11b", "surface_cells": 3, "principal_strains_in_the_plane_percent": [0.6, 0.5], "strain_along_the_normal_percent": -0.2, "least_angle_between_its_closest_rows_of_metal_or_Si_atoms_and_those_of_the_crystal_below_deg": 19}, "atoms_added_to_the_lower_and_the_upper_lead's_perfect_face": [0, 0]}, "resistance": {"by_method": {"r²SCAN": {"specific_resistance_fOhm_m2": 11.9, "conductance_per_fOhm_m2": 0.0599, "perfect_crystal's_ballistic_conductance_per_fOhm_m2": {"lower TiN": 1.32, "upper MoSi2": 0.113}, "percent_of_channels_reflected": {"lower TiN": 95.4, "upper MoSi2": 47.2}, "percent_that_must_reflect_for_want_of_a_channel_at_the_same_wavevector_of_this_cell": {"lower TiN": 91.0, "upper MoSi2": 0.0}, "change_in_the_resistance_on_every_other_k_point_percent": 4.4}, "PBEsol": {"specific_resistance_fOhm_m2": 10.1, "conductance_per_fOhm_m2": 0.06799, "perfect_crystal's_ballistic_conductance_per_fOhm_m2": {"lower TiN": 1.32, "upper MoSi2": 0.119}, "percent_of_channels_reflected": {"lower TiN": 94.8, "upper MoSi2": 43.1}, "percent_that_must_reflect_for_want_of_a_channel_at_the_same_wavevector_of_this_cell": {"lower TiN": 91.0, "upper MoSi2": 0.0}, "change_in_the_resistance_on_every_other_k_point_percent": 3.8}, "LAK": {"specific_resistance_fOhm_m2": 13.8, "conductance_per_fOhm_m2": 0.05275, "perfect_crystal's_ballistic_conductance_per_fOhm_m2": {"lower TiN": 1.31, "upper MoSi2": 0.105}, "percent_of_channels_reflected": {"lower TiN": 96.0, "upper MoSi2": 49.8}, "percent_that_must_reflect_for_want_of_a_channel_at_the_same_wavevector_of_this_cell": {"lower TiN": 92.0, "upper MoSi2": 0.0}, "program's_estimate_of_the_k_sum's_error_in_the_conductance_percent": 0.9}}, "range_across_methods_as_percent_of_their_mean": 30.7, "what_it_adds_to_a_via_of_10_by_10_nm_in_r²SCAN_ohm": 119, "specific_resistance_if_the_join_scattered_every_electron_at_random_from_r²SCAN's_leads_fOhm_m2": 4.79}, "adhesion": {"lower TiN | upper MoSi2": {"work_of_adhesion_J_m2": {"r²SCAN": 2.42, "PBEsol": 3.15, "RPBE": 1.83}, "work_functions_of_the_parted_faces_in_r²SCAN_eV": {"lower half": 6.96, "upper half": 4.13}}}, "with_copper_for_comparison": {"N-terminated TiN(111) | Cu(111)": {"specific_resistance_fOhm_m2": {"r²SCAN": 1.73, "PBEsol": 1.53, "LAK": 1.83}, "work_of_adhesion_J_m2": {"r²SCAN": 1.87, "PBEsol": 2.2, "RPBE": 0.97}}, "Cu(111) | MoSi2(110)": {"specific_resistance_fOhm_m2": {"r²SCAN": 14.8, "PBEsol": 13.5, "LAK": 16.3}, "work_of_adhesion_J_m2": {"r²SCAN": 2.84, "PBEsol": 3.14, "RPBE": 2.22}}}, "bonds_and_charges_in_r²SCAN": {"lower TiN | upper MoSi2": {"spacing_of_the_two_first_layers_A": 1.66, "their_ranges_of_heights_A": [0.28, 0.38], "pairs_of_the_two_materials": {"N-Si": {"shortest_A": 1.82, "within_2.18_A": {"per_nm2": 11.2, "mean_A": 1.84}}, "N-Mo": {"shortest_A": 2.11, "within_2.59_A": {"per_nm2": 13.0, "mean_A": 2.26}}, "Ti-Si": {"shortest_A": 2.98, "within_3.07_A": {"per_nm2": 11.2, "mean_A": 3.01}}, "Ti-Mo": {"shortest_A": 2.8, "within_3.48_A": {"per_nm2": 7.4, "mean_A": 3.08}}}, "atoms_at_the_interface": {"lower TiN": {"N": {"atoms": 7, "mean_bader_charge_e": -1.81}}, "upper MoSi2": {"Mo": {"atoms": 3, "mean_bader_charge_e": 0.55}, "Si": {"atoms": 6, "mean_bader_charge_e": 0.68}}}}, "the leads' deeper relaxed planes": {"lower TiN": {"Ti": {"atoms": 14, "mean_bader_charge_e": 1.86}, "N": {"atoms": 14, "mean_bader_charge_e": -1.83}}, "upper MoSi2": {"Mo": {"atoms": 6, "mean_bader_charge_e": 0.18}, "Si": {"atoms": 12, "mean_bader_charge_e": -0.09}}}, "net_bader_charge_e_per_nm2": {"lower TiN": -10.7, "upper MoSi2": 10.7}}, "notes": ["In r²SCAN, PBEsol and LAK: a crystal has few channels. "], "structure": {"about": "The relaxed slab. Its first 28 atoms and its next 18 are perfect crystal, which the lower and the upper lead continue.", "cell_A": [[7.8772, 0.0, 0.0], [-3.9478, 6.8165, 0.0], [0.0, 0.0, 34.0]], "atoms_A": [["Ti", 4.496, 3.897, 10.178], ["Ti", 0.0, 0.002, 10.178], ["Ti", -0.567, 2.923, 10.178], ["Ti", -1.133, 5.844, 10.178], ["Ti", 2.248, 1.949, 10.178], ["Ti", 1.681, 4.871, 10.178], ["Ti", 5.062, 0.975, 10.178], ["N", -2.821, 5.52, 8.952], ["N", 0.56, 1.625, 8.952], ["N", -0.006, 4.546, 8.952], ["N", 3.375, 0.651, 8.952], ["N", 2.808, 3.572, 8.952], ["N", 2.242, 6.494, 8.952], ["N", 5.623, 2.599, 8.952], ["Ti", 3.369, 5.196, 7.726], ["Ti", 6.75, 1.301, 7.726], ["Ti", -1.694, 4.222, 7.726], ["Ti", 1.687, 0.327, 7.726], ["Ti", 1.121, 3.248, 7.726], ["Ti", 0.554, 6.17, 7.726], ["Ti", 3.935, 2.274, 7.726], ["N", 0.0, 0.002, 6.5], ["N", -0.567, 2.924, 6.5], ["N", -1.133, 5.845, 6.5], ["N", 2.248, 1.95, 6.5], ["N", 1.681, 4.871, 6.5], ["N", 5.062, 0.976, 6.5], ["N", 4.496, 3.898, 6.5], ["Mo", -1.976, 5.679, 24.695], ["Mo", 5.907, 1.135, 24.695], ["Mo", 1.966, 3.407, 24.695], ["Si", 0.647, 1.12, 24.695], ["Si", 4.583, 3.392, 24.695], ["Si", 0.641, 5.664, 24.695], ["Si", 3.29, 1.15, 24.695], ["Si", -0.651, 3.422, 24.695], ["Si", 3.284, 5.694, 24.695], ["Mo", -0.005, 4.543, 26.954], ["Mo", 0.001, -0.001, 26.954], ["Mo", 3.937, 2.271, 26.954], ["Si", -1.33, 6.801, 26.954], ["Si", 6.554, 2.256, 26.954], ["Si", 2.612, 4.528, 26.954], ["Si", 5.261, 0.014, 26.954], ["Si", 1.319, 2.286, 26.954], ["Si", -2.622, 4.558, 26.954], ["N", 0.647, 1.6, 16.239], ["N", -0.001, 4.561, 16.042], ["N", 3.313, 0.677, 16.257], ["N", 2.846, 3.611, 16.311], ["N", 2.214, 6.593, 16.307], ["N", 5.619, 2.505, 16.324], ["N", -2.868, 5.448, 16.286], ["Ti", 6.772, 1.314, 15.088], ["Ti", -1.667, 4.194, 15.097], ["Ti", 1.685, 0.285, 15.091], ["Ti", 1.122, 3.284, 15.091], ["Ti", 0.519, 6.158, 15.068], ["Ti", 3.93, 2.27, 15.027], ["Ti", 3.339, 5.2, 15.09], ["N", -0.572, 2.92, 13.858], ["N", -1.135, 5.846, 13.848], ["N", 2.248, 1.943, 13.86], ["N", 1.687, 4.865, 13.852], ["N", 5.067, 0.979, 13.862], ["N", 4.493, 3.901, 13.871], ["N", -0.003, -0.003, 13.882], ["Ti", 5.611, 2.597, 12.617], ["Ti", -2.828, 5.515, 12.649], ["Ti", 0.564, 1.622, 12.651], ["Ti", -0.003, 4.543, 12.656], ["Ti", 3.382, 0.667, 12.605], ["Ti", 2.821, 3.568, 12.611], ["Ti", 2.241, 6.499, 12.646], ["N", -1.688, 4.226, 11.397], ["N", 1.686, 0.321, 11.401], ["N", 1.116, 3.247, 11.395], ["N", 0.555, 6.161, 11.395], ["N", 3.936, 2.275, 11.391], ["N", 3.365, 5.202, 11.401], ["N", 6.755, 1.303, 11.402], ["Mo", 3.898, 2.269, 17.823], ["Mo", -0.011, 4.546, 18.148], ["Mo", 0.048, 0.006, 17.764], ["Si", 2.572, 4.451, 17.923], ["Si", 2.765, 0.022, 17.885], ["Si", -1.382, 2.417, 17.923], ["Si", -2.589, 4.638, 17.92], ["Si", 1.368, 6.685, 17.915], ["Si", 1.189, 2.247, 17.88], ["Mo", 5.91, 1.134, 20.126], ["Mo", 1.992, 3.39, 20.191], ["Mo", -1.998, 5.696, 20.199], ["Si", 4.578, 3.398, 20.177], ["Si", 0.656, 5.677, 20.24], ["Si", 0.646, 1.108, 20.132], ["Si", -0.667, 3.409, 20.243], ["Si", 3.295, 5.692, 20.166], ["Si", 3.292, 1.156, 20.143], ["Mo", -0.011, 0.007, 22.432], ["Mo", 3.948, 2.264, 22.435], ["Mo", -0.005, 4.543, 22.445], ["Si", 6.552, 2.249, 22.443], ["Si", 2.614, 4.525, 22.43], ["Si", -1.331, 6.806, 22.435], ["Si", 1.321, 2.28, 22.433], ["Si", -2.624, 4.564, 22.433], ["Si", 5.264, 0.02, 22.442]]}, "run_times": ["r²SCAN relaxation of a bulk crystal, in our DFT code (2 atoms): 5 s on 8 vCPUs (AMD EPYC).", "r²SCAN relaxation of a bulk crystal, in our DFT code (3 atoms): 16 s on 16 vCPUs (AMD EPYC).", "r²SCAN relaxation of the bulk crystals on their common plane lattice, in our DFT code (2 atoms): 144 s on 16 vCPUs (Intel Xeon).", "search for the stack's forms with the learned potentials PET-MAD-XS and PET-MAD, 2 runs (108 atoms): 691 to 694 s each on 16 vCPUs (AMD EPYC).", "r²SCAN relaxation of the stack, in our DFT code (108 atoms): 660 s on 16 vCPUs (Intel Xeon).", "r²SCAN single point, in our DFT code (108 atoms): 45 s on one H100.", "r²SCAN relaxation of one of the parted halves, in our DFT code, 2 runs (45 to 63 atoms): 98 to 112 s each on 16 vCPUs (AMD EPYC, Intel Xeon).", "r²SCAN single point, in our DFT code, 2 runs (45 to 63 atoms): 534 to 739 s each on 16 vCPUs (AMD EPYC, Intel Xeon).", "PBEsol relaxation of a bulk crystal, in our DFT code, 2 runs (2 to 3 atoms): 9 to 18 s each on 16 vCPUs (AMD EPYC).", "PBEsol single point, in our DFT code, 2 runs (45 to 63 atoms): 487 to 647 s each on 16 vCPUs (AMD EPYC, Intel Xeon).", "RPBE relaxation of a bulk crystal, in our DFT code, 2 runs (2 to 3 atoms): 11 to 26 s each on 16 vCPUs (AMD EPYC).", "RPBE single point, in our DFT code, 2 runs (45 to 63 atoms): 185 to 294 s each on 16 vCPUs (AMD EPYC).", "PBEsol single point, in our DFT code (108 atoms): 347 s on 32 vCPUs (AMD EPYC).", "RPBE single point, in our DFT code (108 atoms): 490 s on 32 vCPUs (AMD EPYC 9755).", "r²SCAN transmission in our DFT code (209 atoms): 2,369 s on 32 vCPUs (Intel Xeon).", "PBEsol transmission in our DFT code (209 atoms): 1,283 s on 32 vCPUs (AMD EPYC 9755).", "LAK transmission in our DFT code (209 atoms): 774 s on 32 vCPUs (AMD EPYC).", "LAK transmission in our DFT code (209 atoms): 353 s on one H100."]}